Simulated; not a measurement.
{"material": "amorphous Fe₇₉B₁₄Si₇", "nominal_atomic_percent": {"B": 14.0, "Fe": 79.0, "Si": 7.0}, "how_its_cells_were_made": "The learned potential PET-OMat-S 1.0 cooled 4 melts of about 100 atoms (starting temperature 2400 to 2600 K) at 67 to 71 K/ps, with its pressure corrected to DFT's, to 45% of their starting temperature, and then to 300 K in a few ps. VASP, in r²SCAN at one k-point, with collinear spin from a ferromagnetic start, then relaxed each glass's atoms and volume at 0 K. So fast a quench leaves more disorder than a real glass has, and the composition may really crystallise or unmix.", "cell": "Number 1 of 4. One cell's values scatter about the glass's.", "atoms_in_the_cell": {"B": 14, "Fe": 79, "Si": 7}, "structure": {"method": "A learned potential's quench, relaxed in r²SCAN by VASP.", "cubic_cell_side_angstrom": 10.313, "positions_angstrom": {"B": [[2.48, 2.81, 0.37], [6.59, 4.17, 7.37], [3.84, 7.09, 2.86], [6.67, 1.8, 5.59], [9.88, 3.44, 5.67], [7.15, 3.29, 2.56], [1.51, 8.28, 1.17], [4.67, 1.74, 2.72], [1.14, 0.88, 7.09], [1.51, 10.17, 4.26], [0.11, 3.01, 2.38], [8.97, 2.05, 10.04], [4.69, 5.68, 2.09], [8.91, 0.63, 3.5]], "Fe": [[9.43, 0.07, 9.98], [7.46, 9.43, 3.25], [7.45, 8.61, 6.56], [3.49, 6.31, 8.23], [3.38, 0.77, 7.22], [5.58, 10.25, 1.87], [2.68, 6.41, 1.07], [6.66, 1.52, 3.51], [7.24, 7.42, 4.46], [1.2, 4.37, 1.07], [5.25, 7.75, 6.02], [1.34, 9.79, 8.62], [1.94, 8.3, 3.27], [8.08, 0.4, 5.35], [8.19, 1.2, 1.6], [2.51, 2.68, 2.6], [4.56, 1.82, 4.83], [4.77, 6.48, 0.03], [10.04, 8.11, 10.02], [9.82, 4.96, 2.78], [0.47, 6.76, 1.76], [3.19, 0.33, 3.1], [8.9, 5.12, 4.93], [7.3, 6.92, 10.09], [9.5, 7.41, 5.92], [3.1, 7.07, 5.26], [7.46, 0.83, 7.56], [6.43, 3.82, 5.1], [3.66, 1.25, 0.95], [0.56, 1.12, 3.04], [10.2, 1.34, 5.45], [5.31, 4.51, 8.99], [0.95, 6.19, 4.74], [1.09, 7.39, 7.44], [6.01, 7.15, 8.16], [9.99, 5.18, 7.09], [0.91, 5.93, 9.32], [5.96, 7.45, 2.03], [8.0, 5.0, 8.74], [2.69, 5.32, 3.13], [5.05, 3.76, 3.02], [3.4, 4.03, 4.9], [3.74, 10.03, 9.47], [1.62, 10.23, 0.82], [2.22, 1.62, 5.21], [5.15, 5.99, 4.22], [6.58, 4.86, 0.9], [1.9, 1.75, 8.97], [4.35, 2.28, 9.28], [7.31, 5.26, 3.2], [0.52, 2.01, 0.61], [0.95, 3.59, 4.24], [10.05, 3.7, 9.19], [1.38, 9.35, 6.1], [2.11, 5.2, 6.64], [4.86, 5.18, 6.58], [9.62, 9.51, 7.31], [2.37, 7.94, 9.62], [5.91, 2.46, 1.09], [9.91, 9.34, 2.04], [6.24, 0.66, 9.83], [7.66, 9.05, 8.9], [4.83, 8.68, 3.72], [5.77, 10.2, 5.56], [8.21, 3.07, 6.7], [7.64, 9.2, 0.9], [8.3, 7.11, 1.86], [5.59, 2.39, 7.19], [3.63, 8.71, 1.39], [7.25, 2.81, 9.23], [3.42, 8.62, 7.46], [7.27, 5.95, 6.46], [3.95, 4.12, 0.9], [2.56, 4.24, 9.14], [8.79, 2.77, 3.88], [9.73, 1.52, 8.15], [9.9, 9.36, 4.53], [1.0, 3.04, 7.06], [8.67, 3.51, 1.15]], "Si": [[9.52, 7.28, 3.66], [3.47, 9.68, 5.24], [8.82, 7.15, 8.12], [5.58, 8.66, 10.22], [5.55, 9.66, 7.83], [3.42, 3.18, 7.16], [9.28, 5.57, 0.38]]}}, "density": {"method": "The volume that VASP's r²SCAN gave after the learned potential's quench.", "known_error": "Against 31 measured amorphous metals it was 3% high on average, and its root-mean-square error in a change was 9%.", "g_per_cm3": 7.2}}